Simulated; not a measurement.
{"formula": "Ba14Rh3Ag6", "space_group": "P3m1", "property": "plasma frequency and Fermi velocity", "method": {"name": "r²SCAN", "program": "The DFT code and BoltzTraP2 26.3.1", "known_error": "In our tests on 28 metals, its plasma frequencies missed the measured ones by 13% in the median and were mostly too high, most of all in the magnets Fe and FeSn, at 1.7 and 2.6 times the measured."}, "notes": ["BoltzTraP2 interpolated the bands from 202 irreducible k-points. The sums over the Fermi surface are at 300 K, without spin–orbit coupling. The plasma frequency is Drude's, unscreened. All electrons are taken to have one mean free path λ, which isn't calculated. Correlations that make electrons heavier are left out."], "structure": {"cell": {"a": 11.654, "c": 7.964}, "sites": [["Ba", "1a", 0, 0, 0], ["Ba", "1b", "1/3", "2/3", 0.488], ["Ba", "3d", 0.122, 0.878, 0.4638], ["Ba", "3d", 0.2115, 0.7885, 0.9531], ["Ba", "3d", 0.5424, 0.4576, 0.2561], ["Ba", "3d", 0.7882, 0.2118, 0.7917], ["Rh", "1a", 0, 0, 0.6392], ["Rh", "1b", "1/3", "2/3", 0.1305], ["Rh", "1c", "2/3", "1/3", 0.0272], ["Ag", "3d", 0.4798, 0.5202, 0.6761], ["Ag", "3d", 0.8546, 0.1454, 0.1881]], "relaxed_in": "r²SCAN", "starting_structure": "a calculated one from the Alexandria database"}, "values": {"plasma_frequency_eV": 1.3, "rms_fermi_velocity_1e5_m_per_s": 1.97, "resistivity_times_mean_free_path_1e-16_ohm_m2": 63.0, "lowest_plasma_frequency_eV": 1.09, "highest_plasma_frequency_eV": 1.39, "resistivity_times_mean_free_path_along_best_axis_1e-16_ohm_m2": 56.8, "resistivity_times_mean_free_path_along_worst_axis_1e-16_ohm_m2": 80.7}, "ground_state": {"method": "r²SCAN", "program": "dft", "energy_above_hull_meV_per_atom": 51, "magnetic_order": "none"}, "notes_on_the_results": {"notes": ["The plasma frequency is 1.39 eV in the ab plane and 1.09 along c, with a root mean square of 1.30. On their own k-mesh, these sums have 0.68 states per eV and atom at the Fermi level.", "The resistivity times λ is 56.8 × 10⁻¹⁶ Ω m² in the ab plane and 80.7 along c, with a harmonic mean of 63.0."]}, "run_times": {"this_property": ["r²SCAN single point with band energies, 7 runs (23 atoms, 60 k-points): from 34 s (bands at 31 k-points) to 7.8 min (bands at 320 k-points) on 16 vCPUs, summing to 29 min.", "BoltzTraP2, band interpolation and Boltzmann transport, 4 runs (23 atoms, 12 bands): from 3 s (202 irreducible k-points) to 4 s (95 irreducible k-points) on 4 vCPUs (Intel Xeon), summing to 15 s.", "Together these used 7.8 vCPU-hours."]}}